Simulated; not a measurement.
{"material": "amorphous SiO₂/largely crystalline HfO₂ with an oxide layer of 75% Ce and 25% Tc", "family": "dipole layers between amorphous silica and largely crystalline hafnia", "design": {"dopant": "Ce", "codopant": "Tc", "share": 25}, "added_cations_1e14_per_cm2": {"Ce": 5.44, "Tc": 1.81}, "method": "Learned potentials made this structure. NEP89 quenched the two films, and PET-MAD relaxed them, and then, with every mass set to 25 u, melted the middle of the stack at 5000 K, held it at 3200 K for 4.5 ps, cooled it to 1400 K in 9 ps and then to 100 K, and relaxed it. r²SCAN at 500 eV (PAW, Γ point, dipole correction) then relaxed it for up to 12 steps, towards 0.12 eV/Å. Atoms tagged 0 stayed where the potentials put them, and those tagged 2 moved as one body. The undoped stacks' and crystalline oxides' values were calculated beforehand in the DFT code, with the same PAW files. A threshold shift is the vacuum step of a blank, which is the same stack with a layer of HfO₂, less this stack's. In trials with Tc alone, no chain of bonds joined the silica to the hafnia in 8 of 11 cells. The shift of such a cell is that of two separate faces with the oxide between them, and not of a bonded gate stack.", "check_against_measurements": "This method missed its check: for six elements, differences between mean shifts were 0.32 V off, where 0.25 was allowed and predicting no change gives 0.44. That supports a large change's direction, and not its size. The other quantities are unchecked. No measured shift was compared for Ce. No measured shift was compared for Tc.", "limits": "There is no silicon channel, gate metal or fixed charge, and the layer was put at the interface by hand. The potentials have no explicit long-range electrostatics. PET-MAD's energies favour large dipoles more than r²SCAN's do, so it probably exaggerates differences between layers. The slab's free faces can set its gap. The melt's height is fixed by an assumed volume for each oxide, which the added thickness mostly repeats.", "note": "This is one small glass. Its step scatters from glass to glass by 0.6 to 1.2 V, depending on the layer, so only the mean of many is a prediction. A state's shares are as the DFT code divides it among the atoms, and another division would give other shares.", "zero_of_the_shifts": "The blank only adds HfO₂ to HfO₂, which should shift nothing, yet its vacuum step lies 0.26 ± 0.05 V from that of the stack with no layer, for an unknown cause. So the zero of these shifts is unsure by about that much, and those from the blank were mostly more negative than the measured ones.", "threshold_shift_of_all_cells_V": {"mean": -0.52, "standard_error": 0.061, "cells": 114, "mean_from_the_stack_with_no_layer": -0.253}, "r2SCAN": {"vacuum_step_hafnia_less_silica_eV": 0.117, "slab_gap_eV": 1.213, "highest_filled_state_shares": {"Si": 0.0, "O": 0.93, "Hf": 0.04, "Ce": 0.03, "Tc": 0.0}, "lowest_empty_state_shares": {"Si": 0.0, "O": 0.04, "Hf": 0.0, "Ce": 0.96, "Tc": 0.01}, "threshold_shift_V": -1.657, "largest_force_left_eV_per_angstrom": 0.085, "dopants": {"Ce": {"effective_coordination_number": 4.1, "oxygen_bond_angstrom": 2.142, "share_of_its_oxygens_on_Si": 0.07, "share_of_its_oxygens_on_Hf": 0.79}, "Tc": {"effective_coordination_number": 3.94, "oxygen_bond_angstrom": 1.718, "share_of_its_oxygens_on_Si": 0.0, "share_of_its_oxygens_on_Hf": 0.25}}, "Si_O_Si_bridges": 46, "oxygens_on_one_Si": 4, "O_O_bonds": 0}, "structure_from_the_learned_potentials": {"cell_angstrom": [10.5, 10.5, 31.0], "elements": "Si O Si O O O O Si Si Si O Si Si O O O O O Si O O O Si Si O O Si O O Si Si O Si O O O O O Si O O Si O O O O O Si Si O O O O Si Si O O O O O O Si Si O O O O Si O Si O O O Hf Hf O Hf Hf O Hf Hf O O O O O O O O O Hf Hf Hf O O O O O O O Hf Hf Hf Hf O O O O Hf O O O Hf O O Hf O O O O O Hf O O O O O Hf O O O O Hf O Hf Hf Hf Hf O O O O O Hf O O O O O O O O O Ce Ce Ce O Tc Ce O O Ce O Tc O O O O O Ce O", "tags": "111110010000110110011101010101100001001110000101001011000001110010111011222111211211211111222111121211121212111112122212112122121112111112111221111111111111111111111111111", "positions_angstrom": [[6.424, 6.99, 9.846], [9.709, 9.759, 12.618], [1.944, 4.311, 10.896], [3.517, 1.283, 12.373], [6.982, 0.456, 9.557], [4.228, 0.771, 6.228], [3.615, 0.023, 8.583], [10.206, 6.03, 10.318], [8.544, 1.323, 6.344], [1.654, 8.799, 6.848], [7.317, 7.693, 6.325], [6.32, 3.353, 6.38], [7.438, 5.991, 12.61], [7.151, 3.099, 10.411], [10.498, 6.438, 8.769], [6.77, 6.082, 11.136], [8.132, 4.486, 12.62], [3.289, 8.769, 6.679], [4.272, 9.977, 7.198], [6.769, 8.492, 10.333], [10.264, 0.05, 15.406], [8.286, 7.32, 12.97], [1.027, 1.058, 6.059], [5.854, 3.012, 9.421], [3.034, 5.487, 8.245], [4.649, 2.141, 10.09], [7.544, 6.204, 6.968], [9.82, 7.439, 11.049], [8.376, 9.32, 8.208], [3.806, 0.959, 10.832], [8.433, 3.562, 11.302], [3.107, 3.1, 7.354], [0.102, 6.146, 7.19], [7.594, 2.522, 5.795], [7.888, 10.376, 5.928], [9.079, 2.125, 11.897], [9.104, 5.886, 6.661], [1.35, 9.315, 8.39], [2.867, 2.507, 13.219], [9.57, 0.17, 10.308], [9.279, 4.648, 10.378], [2.081, 4.222, 7.889], [1.308, 1.248, 7.665], [0.946, 4.78, 6.882], [2.177, 1.953, 5.281], [1.868, 3.27, 12.116], [8.712, 1.345, 7.988], [6.406, 10.013, 10.741], [7.343, 9.203, 6.928], [6.665, 4.953, 6.388], [2.013, 4.504, 19.857], [1.139, 9.95, 5.801], [4.827, 10.178, 10.964], [4.098, 5.534, 9.468], [8.544, 0.18, 9.112], [5.803, 9.532, 7.32], [6.145, 2.661, 7.858], [0.892, 7.412, 6.54], [7.179, 6.339, 8.547], [5.989, 2.662, 16.24], [1.593, 3.73, 9.398], [8.939, 0.474, 11.803], [2.012, 0.276, 8.776], [4.918, 3.121, 5.543], [5.295, 4.508, 9.256], [10.025, 1.533, 5.699], [2.22, 0.781, 10.302], [9.688, 8.054, 12.583], [4.812, 6.977, 9.578], [3.613, 2.255, 6.054], [0.994, 5.578, 11.177], [7.368, 0.067, 11.942], [1.996, 9.698, 23.87], [9.002, 8.026, 25.0], [0.263, 5.59, 23.392], [0.217, 6.386, 21.475], [9.021, 2.676, 22.744], [1.692, 8.804, 17.837], [9.012, 4.6, 23.897], [3.733, 3.52, 19.759], [5.411, 7.922, 21.275], [7.253, 6.781, 25.128], [7.27, 3.678, 22.342], [7.267, 6.378, 21.475], [5.5, 1.634, 24.574], [8.874, 7.198, 19.495], [8.863, 4.524, 19.539], [2.371, 0.063, 16.858], [3.728, 6.5, 21.47], [4.349, 7.972, 13.101], [3.743, 0.299, 24.407], [7.244, 0.298, 24.419], [5.5, 8.035, 24.994], [7.119, 5.693, 17.539], [3.774, 3.686, 22.15], [3.745, 9.063, 21.615], [4.812, 5.382, 15.731], [3.755, 9.221, 25.71], [0.079, 10.044, 18.315], [9.003, 1.63, 24.59], [2.043, 7.879, 21.213], [3.77, 0.431, 20.629], [3.224, 5.729, 16.97], [3.763, 5.593, 23.39], [6.638, 9.344, 13.96], [2.002, 1.634, 24.572], [5.434, 9.816, 19.789], [1.991, 7.127, 23.193], [7.094, 5.519, 19.577], [3.74, 1.149, 22.61], [5.1, 8.089, 15.806], [7.127, 9.062, 21.68], [1.976, 2.676, 22.757], [5.513, 4.607, 23.887], [8.916, 1.691, 20.834], [0.242, 0.296, 24.417], [5.493, 7.126, 23.188], [3.752, 6.779, 25.131], [5.862, 7.279, 19.419], [0.248, 9.216, 25.719], [10.331, 7.724, 17.164], [7.176, 0.478, 20.68], [7.242, 9.219, 25.719], [3.607, 3.946, 17.74], [2.012, 4.604, 23.889], [0.253, 6.775, 25.137], [7.236, 1.157, 22.618], [7.268, 5.591, 23.39], [0.247, 3.689, 22.306], [0.298, 7.712, 13.685], [2.204, 1.889, 14.54], [5.502, 9.699, 23.858], [8.973, 8.733, 18.181], [5.239, 0.141, 17.092], [0.471, 6.634, 15.559], [8.935, 8.024, 21.349], [5.533, 2.689, 22.775], [1.999, 8.03, 24.999], [2.27, 9.78, 19.726], [1.467, 7.358, 19.358], [0.296, 1.179, 22.602], [9.005, 7.123, 23.192], [8.996, 9.694, 23.873], [5.384, 8.756, 17.982], [8.513, 2.871, 16.726], [4.098, 10.383, 14.554], [5.481, 1.736, 20.889], [8.722, 9.734, 19.981], [6.361, 5.87, 13.786], [7.754, 0.444, 15.878], [3.601, 7.63, 17.791], [5.524, 4.378, 19.809], [3.794, 1.648, 18.893], [3.771, 1.592, 16.744], [4.104, 5.63, 13.775], [0.224, 5.441, 19.361], [3.414, 5.067, 10.888], [7.292, 1.669, 16.906], [1.357, 10.126, 14.666], [1.22, 5.535, 17.167], [1.801, 8.295, 15.815], [0.257, 0.483, 20.35], [2.15, 1.865, 20.804], [5.058, 8.974, 14.34], [0.262, 9.013, 21.473], [7.319, 1.208, 18.58], [9.191, 5.686, 15.339], [2.368, 5.816, 14.978], [4.055, 3.546, 13.557], [7.316, 4.892, 15.78], [7.235, 8.711, 17.367]]}, "structure_after_r2SCAN": {"cell_angstrom": [10.5, 10.5, 31.0], "elements": "Si O Si O O O O Si Si Si O Si Si O O O O O Si O O O Si Si O O Si O O Si Si O Si O O O O O Si O O Si O O O O O Si Si O O O O Si Si O O O O O O Si Si O O O O Si O Si O O O Hf Hf O Hf Hf O Hf Hf O O O O O O O O O Hf Hf Hf O O O O O O O Hf Hf Hf Hf O O O O Hf O O O Hf O O Hf O O O O O Hf O O O O O Hf O O O O Hf O Hf Hf Hf Hf O O O O O Hf O O O O O O O O O Ce Ce Ce O Tc Ce O O Ce O Tc O O O O O Ce O", "tags": "111110010000110110011101010101100001001110000101001011000001110010111011222111211211211111222111121211121212111112122212112122121112111112111221111111111111111111111111111", "positions_angstrom": [[6.377, 6.992, 9.833], [9.565, 9.721, 12.623], [1.88, 4.35, 10.845], [3.486, 1.451, 12.393], [6.973, 0.449, 9.553], [4.228, 0.771, 6.228], [3.615, 0.023, 8.583], [10.137, 6.041, 10.326], [8.544, 1.323, 6.344], [1.654, 8.799, 6.848], [7.317, 7.693, 6.325], [6.32, 3.353, 6.38], [7.169, 5.973, 12.653], [7.119, 3.107, 10.409], [10.498, 6.438, 8.769], [6.631, 6.066, 11.123], [7.967, 4.52, 12.636], [3.289, 8.769, 6.679], [4.272, 9.977, 7.198], [6.697, 8.504, 10.302], [9.612, 0.161, 15.37], [7.954, 7.366, 12.972], [1.027, 1.058, 6.059], [5.833, 3.025, 9.417], [3.034, 5.487, 8.245], [4.617, 2.169, 10.074], [7.544, 6.204, 6.968], [9.636, 7.386, 11.101], [8.376, 9.32, 8.208], [3.773, 1.029, 10.876], [8.355, 3.583, 11.353], [3.107, 3.1, 7.354], [0.102, 6.146, 7.19], [7.594, 2.522, 5.795], [7.888, 10.376, 5.928], [8.974, 2.132, 11.956], [9.104, 5.886, 6.661], [1.35, 9.315, 8.39], [2.571, 2.528, 13.217], [9.526, 0.209, 10.344], [9.258, 4.634, 10.435], [2.081, 4.222, 7.889], [1.308, 1.248, 7.665], [0.946, 4.78, 6.882], [2.177, 1.953, 5.281], [1.696, 3.301, 12.034], [8.712, 1.345, 7.988], [6.344, 10.024, 10.731], [7.343, 9.203, 6.928], [6.665, 4.953, 6.388], [1.376, 4.62, 20.005], [1.139, 9.95, 5.801], [4.773, 10.235, 10.995], [4.085, 5.533, 9.468], [8.544, 0.18, 9.112], [5.803, 9.532, 7.32], [6.145, 2.661, 7.858], [0.892, 7.412, 6.54], [7.179, 6.339, 8.547], [5.291, 2.793, 16.379], [1.54, 3.739, 9.365], [8.838, 0.483, 11.829], [2.012, 0.276, 8.776], [4.918, 3.121, 5.543], [5.285, 4.521, 9.227], [10.025, 1.533, 5.699], [2.211, 0.801, 10.298], [9.412, 8.016, 12.625], [4.77, 6.989, 9.532], [3.613, 2.255, 6.054], [0.986, 5.66, 11.123], [7.282, 0.049, 11.952], [1.277, 9.833, 24.043], [8.283, 8.162, 25.173], [-0.456, 5.725, 23.565], [-0.459, 6.521, 21.635], [8.304, 2.817, 22.931], [1.026, 8.964, 18.022], [8.292, 4.736, 24.071], [3.106, 3.672, 19.948], [4.702, 8.057, 21.449], [6.534, 6.917, 25.301], [6.551, 3.824, 22.521], [6.558, 6.535, 21.65], [4.781, 1.769, 24.748], [8.202, 7.324, 19.69], [8.204, 4.654, 19.763], [1.716, 0.232, 16.991], [3.022, 6.652, 21.631], [3.803, 8.056, 13.266], [3.024, 0.434, 24.58], [6.525, 0.433, 24.592], [4.78, 8.17, 25.167], [6.58, 5.841, 17.716], [3.06, 3.838, 22.306], [3.039, 9.216, 21.789], [4.382, 5.59, 15.887], [3.036, 9.356, 25.883], [-0.601, 10.158, 18.448], [8.284, 1.766, 24.764], [1.346, 8.027, 21.401], [3.054, 0.581, 20.813], [2.705, 5.892, 17.111], [3.044, 5.728, 23.564], [5.996, 9.692, 13.957], [1.283, 1.77, 24.746], [4.728, 9.979, 19.964], [1.272, 7.263, 23.367], [6.466, 5.676, 19.759], [3.026, 1.297, 22.789], [4.662, 8.278, 15.909], [6.416, 9.215, 21.86], [1.255, 2.809, 22.937], [4.794, 4.742, 24.06], [8.197, 1.818, 21.028], [-0.477, 0.432, 24.59], [4.774, 7.262, 23.361], [3.033, 6.915, 25.304], [5.213, 7.449, 19.585], [-0.471, 9.352, 25.892], [9.667, 7.791, 17.321], [6.462, 0.617, 20.856], [6.523, 9.354, 25.892], [3.04, 4.104, 17.884], [1.293, 4.74, 24.062], [-0.466, 6.911, 25.31], [6.491, 1.306, 22.792], [6.549, 5.726, 23.563], [-0.47, 3.83, 22.483], [-0.063, 7.636, 13.781], [1.67, 1.873, 14.355], [4.782, 9.834, 24.031], [8.33, 8.83, 18.356], [4.655, 0.356, 17.274], [-0.058, 6.737, 15.742], [8.222, 8.179, 21.534], [4.817, 2.829, 22.964], [1.28, 8.165, 25.172], [1.571, 9.948, 19.882], [0.82, 7.522, 19.523], [-0.427, 1.33, 22.778], [8.286, 7.258, 23.365], [8.277, 9.829, 24.046], [4.755, 8.932, 18.168], [7.792, 3.012, 16.922], [3.422, 10.463, 14.723], [4.743, 1.916, 21.046], [8.022, 9.875, 20.14], [5.999, 5.805, 13.744], [7.116, 0.547, 16.109], [3.011, 7.801, 17.909], [4.871, 4.57, 19.963], [3.072, 1.806, 19.056], [3.114, 1.777, 16.932], [3.671, 5.725, 13.937], [-0.425, 5.587, 19.535], [3.379, 5.032, 10.863], [6.574, 1.777, 17.09], [0.762, 10.218, 14.776], [0.712, 5.675, 17.307], [1.168, 8.408, 16.018], [-0.461, 0.631, 20.527], [1.423, 1.976, 20.993], [4.493, 9.152, 14.448], [-0.446, 9.169, 21.649], [6.633, 1.366, 18.781], [8.643, 5.804, 15.465], [1.93, 5.956, 15.135], [3.594, 3.625, 13.821], [6.777, 5.029, 15.957], [6.595, 8.863, 17.558]]}, "run_times": ["melt and quench of 2 cells with the learned potential PET-MAD, 64 runs (171 atoms): 2,659 to 7,281 s each on 4 vCPUs (AMD EPYC, Intel Xeon).", "r²SCAN relaxation, 127 runs (171 atoms): 703 to 15,956 s each on 16 vCPUs (AMD EPYC, Intel Xeon).", "HSE06 single point, 4 runs (171 atoms): 905 to 3,491 s each on 16 vCPUs (AMD EPYC, Intel Xeon).", "r²SCAN relaxation, with no result as it passed its time limit: 21,604 s on 16 vCPUs (AMD EPYC)."]}